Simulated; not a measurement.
{"material": "Hf on InGaAs₂(110)", "family": "semiconductors under one contact", "design": {"semiconductor": "InGaAs2", "face": "(110)", "contact": "Hf"}, "name": "Hf on InGaAs₂(110)", "semiconductor": "InGaAs2", "semiconductor_face": "(110)", "contact": "Hf", "contact_structure": "hcp", "contact_space_group": "P6_3/mmc", "spin": "none, so any magnetic order is left out", "terminating_element": null, "segregated_element": null, "method": "Periodic cells of alternating semiconductor and contact, each with two interfaces and its own orientation of the contact, which takes the strain. The learned potential PET-MAD chose each cell's endings and arrangement. Our DFT code then relaxed all but the semiconductor's middle in r²SCAN (PAW, 480 eV). A barrier joins r²SCAN's Fermi level to the bulk's HSE06 band edges through the electrostatic potential in that middle, with spin–orbit coupling in the valence edge. It and the interface energy are means of the cell's two interfaces. The interface energy is against the bulk semiconductor and the strained contact, whose strain energy is the learned potential's, at the chemical potentials given, which are in the middle of any range that is left free, and against the pure element for any added atoms. That with no reservoir has each cell at the potentials that favour it least, of those that the two crystals allow with the difference between the two mixed elements held as given. A relaxation has settled once its forces are under 0.12 eV/Å and the next step promises under 0.03 eV, or once they are under 0.35 eV/Å and two steps have gained under 0.03 eV.", "check_against_measurements": {"summary": "The calculated electron barriers were compared with 84 published values, for cleanly laid metals and a few silicides on 16 semiconductors, and their difference between two semiconductors under one contact was 0.42 eV off (root mean square), or 0.38 eV without two partly finished cases. Diamond, SiC, GaN and ZnO were then set aside, as their barriers had been 0.6 to 1.2 eV off in separate checks of changing the contact, and on the other eleven it was 0.30 eV off, against 0.58 eV for predicting none, with barriers that were 0.16 eV too low on average, and nearly 0.4 eV on ZnS, ZnTe and CdTe. The difference between two contacts on one III–V crystal was worse than predicting none, and so was that between two nitrides or other such compounds on Si or Ge. On Ge, counting a later comparison, six of the seven contacts that were calculated under 0.35 eV measure 0.49 to 0.60. The ordered alloys, InAs, GaSb, AlSb, AlP, BP, BAs, BeTe, CdSe, the polar faces of CdS, compound contacts on any of these but Si and Ge, hole barriers, interface energies and the effect of changing the face are unchecked.", "properties": {"electron barrier": {"bar": "missed, with an error in a change of 0.42 eV, against a bar of 0.40 and 1.50 for predicting no change, once two partly finished cases are counted", "least_change_taken_as_resolved": "0.45 eV"}}, "failed": {"a barrier's change between two contacts on one III–V crystal": "an error in a change of 0.22 eV, against a bar of 0.40 and 0.17 for predicting no change", "a barrier's change between two nitrides or other such compounds on Si or Ge": "an error in a change of 0.36 eV, against a bar of 0.40 and 0.26 for predicting no change"}}, "notes": ["arsenic's chemical potential is against its layers as r²SCAN relaxed them, which lie much further apart than in grey arsenic", "every interface is clean and at 0 K; the search lets the outer 3 to 4 Å of each crystal mix, which for a reactive metal can take up most or all of the contact, as that may be only 11 Å thick", "the search is short and can miss the lowest arrangement, and the barriers have no image lowering or band bending", "the k-mesh is shifted to leave out the zone's centre, so states at a band's very edge aren't sampled; a negative barrier means that the Fermi level lies in the band, and its size is rough", "VASP supplied the band edges' small steps from the k-mesh to the true extrema, and the spin–orbit shift", "the two mixed elements' chemical potentials differ as the energies of formation of InAs and GaAs do, or as nearly as the contact allows", "InGaAs₂ is an ordered crystal, which stands for the alloy with equal parts"], "caution": "Some of these results are doubtful; see the notes after them.", "electron_barrier_eV": -0.05, "hole_barrier_eV": 0.57, "hse06_band_gap_eV": 0.52, "interface_energy_J_per_m2": -0.85, "interface_energy_with_no_reservoir_J_per_m2": -0.73, "values_are": "means over the cells", "cells_without_a_result": 0, "barrier_standard_error_eV": 0.08, "barrier_standard_error_is": "from the difference between a cell's two interfaces", "chemical_potentials_against_the_elements_eV": {"In": -0.36, "Ga": -0.49, "As": -0.36, "Hf": 0.0}, "cells": [{"contact_face": "(10-10)", "contact_strains_percent": [6.3, -4.4], "area_angstrom2": 49.2, "formula": "As29Ga13Hf35In13", "electron_barrier_eV": -0.12, "hole_barrier_eV": 0.64, "interface_energy_J_per_m2": -1.23, "rough_electron_barriers_at_the_semiconductors_upper_and_lower_faces_from_the_field_in_its_middle_eV": [0.07, -0.31], "k_mesh": [4, 4, 1], "largest_force_eV_per_angstrom": 0.09, "relaxation_settled": true, "thickest_mixed_layer_angstrom": 4.8, "contact_atoms": 35, "contact_atoms_over_3.6_angstrom_from_the_semiconductors": 14, "structure_from_the_learned_potential": {"lattice_angstrom": [[0.0, 5.92, 0.0], [-8.308, 0.0, 0.0], [-5.216, -1.612, 42.839]], "species": ["Hf", "Hf", "Hf", "Hf", "Hf", "Hf", "As", "Ga", "Hf", "As", "Hf", "As", "Hf", "Ga", "Hf", "As", "In", "As", "As", "In", "In", "Ga", "Ga", "As", "As", "As", "In", "As", "In", "Ga", "As", "Ga", "As", "As", "In", "As", "In", "Ga", "As", "Ga", "As", "As", "In", "As", "In", "Ga", "As", "Ga", "As", "As", "As", "In", "In", "Ga", "Ga", "As", "In", "As", "Hf", "As", "Hf", "In", "As", "Ga", "Hf", "As", "As", "Hf", "Hf", "Hf", "Hf", "As", "Hf", "Hf", "Hf", "Hf", "Hf", "Hf", "Hf", "Hf", "Hf", "Hf", "Hf", "Hf", "Hf", "Hf", "Hf", "Hf", "Hf", "Hf"], "cartesian_positions_angstrom": [[-5.21, 0.479, -16.945], [-2.279, 2.512, -16.916], [-7.96, 4.28, -16.369], [-8.002, 1.312, -16.223], [-4.994, 3.534, -15.951], [-2.423, 5.445, -15.772], [-3.816, 1.526, -14.732], [-6.989, 2.72, -14.128], [-5.87, 5.828, -14.084], [-0.332, 5.661, -13.936], [-1.542, 2.809, -13.892], [-3.598, 4.57, -13.469], [-4.93, 2.646, -12.38], [-7.628, 3.805, -12.027], [-1.849, 5.04, -11.497], [-2.513, 1.704, -11.522], [-5.772, 5.984, -11.146], [-4.07, 4.624, -9.505], [-8.269, 4.711, -9.481], [-6.181, 2.76, -9.586], [-1.976, 2.856, -9.224], [-4.205, 5.876, -7.297], [-8.281, 5.903, -7.252], [-6.235, 1.394, -7.327], [-2.088, 1.285, -7.207], [-4.154, 4.557, -5.193], [-6.231, 2.96, -5.193], [-8.308, 4.557, -5.193], [-2.077, 2.96, -5.193], [-4.154, 0.0, -3.116], [-6.231, 1.363, -3.116], [-8.308, 0.0, -3.116], [-2.077, 1.363, -3.116], [-4.154, 4.557, -1.038], [-6.231, 2.96, -1.038], [-8.308, 4.557, -1.038], [-2.077, 2.96, -1.038], [-4.154, 0.0, 1.038], [-6.231, 1.363, 1.038], [-8.308, 0.0, 1.038], [-2.077, 1.363, 1.038], [-4.154, 4.557, 3.116], [-6.231, 2.96, 3.116], [-8.308, 4.557, 3.116], [-2.077, 2.96, 3.116], [-4.154, 0.0, 5.193], [-6.231, 1.363, 5.193], [-8.308, 0.0, 5.193], [-2.077, 1.363, 5.193], [-4.136, 4.544, 7.258], [0.018, 4.467, 7.187], [-6.185, 2.897, 7.32], [-2.074, 2.875, 7.363], [-4.386, -0.06, 9.319], [-8.391, 6.064, 8.982], [-6.371, 1.364, 9.51], [-2.215, 1.405, 9.768], [-4.303, 4.236, 11.219], [-6.544, 3.097, 11.625], [-0.909, 3.17, 11.442], [-3.274, 2.213, 12.617], [-1.736, -0.347, 12.298], [-5.788, 1.208, 13.112], [-8.588, 1.897, 13.524], [-4.409, 5.13, 13.811], [-6.96, 4.109, 14.065], [-2.481, 3.493, 14.864], [-5.053, 2.582, 15.402], [-7.235, 0.335, 15.508], [-2.113, 0.718, 15.468], [-8.335, 3.263, 16.17], [-4.686, 0.063, 16.458], [-3.073, 3.989, 17.516], [-8.904, -0.16, 17.955], [-6.316, 1.736, 18.077], [-3.318, 1.066, 18.6], [-8.974, 2.804, 18.93], [-6.146, 4.644, 18.452], [-2.134, 4.755, 20.551], [-7.692, 0.686, 20.616], [-4.735, 2.884, 20.576], [-4.842, -0.091, 21.161], [-2.107, 1.78, 21.495], [-7.51, 3.727, 21.43], [-3.477, 4.008, 23.271], [-9.013, -0.209, 23.333], [-6.223, 1.534, 23.26], [-6.328, 4.432, 24.248], [-3.409, 1.066, 24.204], [-8.978, 2.776, 24.096]]}, "structure_relaxed_in_r2scan": {"lattice_angstrom": [[0.0, 5.92, 0.0], [-8.308, 0.0, 0.0], [-5.207, -1.589, 42.849]], "species": ["Hf", "Hf", "Hf", "Hf", "Hf", "Hf", "As", "Ga", "Hf", "As", "Hf", "As", "Hf", "Ga", "Hf", "As", "In", "As", "As", "In", "In", "Ga", "Ga", "As", "As", "As", "In", "As", "In", "Ga", "As", "Ga", "As", "As", "In", "As", "In", "Ga", "As", "Ga", "As", "As", "In", "As", "In", "Ga", "As", "Ga", "As", "As", "As", "In", "In", "Ga", "Ga", "As", "In", "As", "Hf", "As", "Hf", "In", "As", "Ga", "Hf", "As", "As", "Hf", "Hf", "Hf", "Hf", "As", "Hf", "Hf", "Hf", "Hf", "Hf", "Hf", "Hf", "Hf", "Hf", "Hf", "Hf", "Hf", "Hf", "Hf", "Hf", "Hf", "Hf", "Hf"], "cartesian_positions_angstrom": [[-5.183, 0.465, -16.958], [-2.311, 2.46, -16.946], [-8.0, 4.247, -16.366], [-8.0, 1.302, -16.285], [-5.05, 3.496, -15.902], [-2.401, 5.466, -15.757], [-3.828, 1.509, -14.739], [-7.001, 2.659, -14.142], [-5.917, 5.818, -14.066], [-0.355, 5.733, -13.965], [-1.541, 2.713, -13.933], [-3.562, 4.553, -13.485], [-4.94, 2.668, -12.391], [-7.609, 3.854, -12.087], [-1.768, 5.038, -11.579], [-2.446, 1.739, -11.529], [-5.466, 5.959, -11.18], [-4.067, 4.564, -9.398], [-8.297, 4.684, -9.446], [-6.215, 2.791, -9.621], [-1.936, 2.863, -9.225], [-4.23, 5.9, -7.292], [-8.308, 5.893, -7.258], [-6.272, 1.402, -7.338], [-2.106, 1.295, -7.206], [-4.154, 4.557, -5.193], [-6.231, 2.96, -5.193], [-8.308, 4.557, -5.193], [-2.077, 2.96, -5.193], [-4.154, 0.0, -3.116], [-6.231, 1.363, -3.116], [-8.308, 0.0, -3.116], [-2.077, 1.363, -3.116], [-4.154, 4.557, -1.038], [-6.231, 2.96, -1.038], [-8.308, 4.557, -1.038], [-2.077, 2.96, -1.038], [-4.154, 0.0, 1.038], [-6.231, 1.363, 1.038], [-8.308, 0.0, 1.038], [-2.077, 1.363, 1.038], [-4.154, 4.557, 3.116], [-6.231, 2.96, 3.116], [-8.308, 4.557, 3.116], [-2.077, 2.96, 3.116], [-4.154, 0.0, 5.193], [-6.231, 1.363, 5.193], [-8.308, 0.0, 5.193], [-2.077, 1.363, 5.193], [-4.154, 4.577, 7.267], [0.002, 4.498, 7.2], [-6.2, 2.924, 7.313], [-2.094, 2.907, 7.357], [-4.392, -0.016, 9.354], [-8.396, 6.103, 9.026], [-6.37, 1.412, 9.501], [-2.235, 1.452, 9.76], [-4.376, 4.186, 11.158], [-6.578, 3.071, 11.682], [-0.91, 3.204, 11.429], [-3.244, 2.242, 12.645], [-1.782, -0.339, 12.256], [-5.731, 1.174, 13.04], [-8.716, 1.892, 13.5], [-4.381, 5.129, 13.822], [-6.796, 4.089, 14.165], [-2.444, 3.574, 14.898], [-4.956, 2.472, 15.39], [-7.243, 0.44, 15.396], [-2.102, 0.884, 15.559], [-8.26, 3.296, 16.166], [-4.692, 0.006, 16.491], [-3.066, 3.962, 17.536], [-8.883, -0.163, 17.92], [-6.318, 1.698, 18.074], [-3.331, 1.035, 18.633], [-8.951, 2.752, 18.896], [-6.137, 4.599, 18.494], [-2.09, 4.747, 20.506], [-7.668, 0.629, 20.605], [-4.765, 2.861, 20.652], [-4.781, -0.108, 21.176], [-2.09, 1.767, 21.488], [-7.585, 3.646, 21.439], [-3.419, 3.99, 23.293], [-8.998, -0.223, 23.299], [-6.229, 1.518, 23.261], [-6.305, 4.409, 24.215], [-3.412, 1.072, 24.194], [-8.968, 2.757, 24.11]]}}, {"contact_face": "(10-11)", "contact_strains_percent": [5.0, -4.5], "area_angstrom2": 73.8, "formula": "As40Ga20Hf49In18", "electron_barrier_eV": 0.12, "hole_barrier_eV": 0.39, "interface_energy_J_per_m2": -0.74, "k_mesh": [4, 4, 1], "largest_force_eV_per_angstrom": 0.083, "relaxation_settled": true, "thickest_mixed_layer_angstrom": 3.4, "contact_atoms": 49, "contact_atoms_over_3.6_angstrom_from_the_semiconductors": 18, "structure_from_the_learned_potential": {"lattice_angstrom": [[4.154, 5.92, 0.0], [-8.308, 5.92, 0.0], [2.922, -2.888, 40.839]], "species": ["Hf", "Hf", "Hf", "Hf", "Hf", "Hf", "Hf", "Hf", "As", "As", "Ga", "Hf", "Hf", "Hf", "Hf", "Hf", "Hf", "Hf", "As", "As", "Ga", "As", "Hf", "Hf", "Ga", "As", "As", "In", "In", "In", "Ga", "Ga", "Ga", "As", "As", "As", "As", "In", "As", "In", "As", "In", "Ga", "As", "Ga", "As", "Ga", "As", "As", "In", "As", "In", "As", "In", "Ga", "As", "Ga", "As", "Ga", "As", "As", "In", "As", "In", "As", "In", "Ga", "As", "Ga", "As", "Ga", "As", "As", "As", "As", "In", "In", "In", "Ga", "Ga", "Ga", "As", "As", "As", "In", "As", "In", "Hf", "Hf", "As", "As", "In", "As", "Ga", "As", "Hf", "Hf", "Hf", "Hf", "Hf", "Hf", "As", "Ga", "Hf", "Hf", "Hf", "Hf", "Hf", "Hf", "Hf", "Hf", "Hf", "Hf", "Hf", "Hf", "Hf", "Hf", "Hf", "Hf", "Hf", "Hf", "Hf", "Hf", "Hf", "Hf", "Hf", "Hf"], "cartesian_positions_angstrom": [[-3.966, 8.514, -16.552], [-2.11, 2.712, -16.381], [-3.02, 5.605, -16.396], [3.228, 5.595, -16.099], [-6.863, 7.84, -16.076], [-0.971, 7.816, -16.004], [0.195, 4.916, -15.908], [-6.097, 4.992, -15.958], [-4.121, 3.93, -14.397], [-0.435, 2.62, -14.25], [-3.528, 9.538, -14.108], [-4.45, 6.893, -13.845], [1.443, 6.981, -13.729], [1.961, 3.816, -13.529], [-7.622, 6.241, -13.395], [-1.797, 4.793, -13.412], [-1.464, 7.811, -12.863], [-5.26, 4.733, -11.871], [-3.172, 2.832, -11.677], [-6.069, 7.622, -11.667], [0.118, 5.449, -11.619], [2.827, 5.745, -11.615], [-0.472, 2.539, -11.504], [-3.95, 9.352, -11.524], [-3.027, 6.418, -11.231], [0.233, 4.321, -9.376], [-4.104, 5.005, -9.352], [-2.06, 8.832, -9.458], [-2.276, 3.143, -9.075], [-5.478, 9.262, -8.956], [-4.205, 11.602, -7.436], [-0.004, 5.848, -7.296], [-4.222, 6.098, -7.153], [-2.014, 7.316, -7.311], [2.071, 7.205, -7.286], [-6.323, 7.327, -7.317], [-4.154, 4.557, -5.193], [-2.077, 8.88, -5.193], [-4.154, 10.478, -5.193], [-6.231, 8.88, -5.193], [0.0, 4.557, -5.193], [-2.077, 2.96, -5.193], [-4.154, 5.92, -3.116], [-2.077, 7.283, -3.116], [-8.308, 5.92, -3.116], [-6.231, 7.283, -3.116], [0.0, 5.92, -3.116], [2.077, 7.283, -3.116], [-4.154, 4.557, -1.038], [-2.077, 8.88, -1.038], [-4.154, 10.478, -1.038], [-6.231, 8.88, -1.038], [0.0, 4.557, -1.038], [-2.077, 2.96, -1.038], [-4.154, 5.92, 1.038], [-2.077, 7.283, 1.038], [-8.308, 5.92, 1.038], [-6.231, 7.283, 1.038], [0.0, 5.92, 1.038], [2.077, 7.283, 1.038], [-4.154, 4.557, 3.116], [-2.077, 8.88, 3.116], [-4.154, 10.478, 3.116], [-6.231, 8.88, 3.116], [0.0, 4.557, 3.116], [-2.077, 2.96, 3.116], [-4.154, 5.92, 5.193], [-2.077, 7.283, 5.193], [-8.308, 5.92, 5.193], [-6.231, 7.283, 5.193], [0.0, 5.92, 5.193], [2.077, 7.283, 5.193], [-4.197, 10.417, 7.176], [-4.121, 4.496, 7.182], [-0.009, 4.583, 7.301], [-2.087, 8.884, 7.253], [-6.278, 8.816, 7.345], [-2.043, 2.879, 7.386], [-4.015, 5.901, 9.162], [-4.176, 11.67, 9.248], [0.04, 6.162, 9.2], [-6.202, 7.15, 9.494], [-2.155, 7.505, 9.469], [2.209, 7.318, 9.653], [-3.508, 9.516, 10.921], [-3.533, 4.208, 10.961], [-0.832, 5.152, 11.434], [-6.938, 6.816, 12.035], [-2.219, 2.261, 12.333], [3.025, 5.73, 12.778], [-4.572, 7.826, 12.846], [-1.565, 10.094, 12.909], [0.301, 3.124, 12.928], [-3.173, 5.109, 13.276], [-0.176, 6.925, 13.475], [-5.854, 9.512, 14.584], [-2.522, 7.721, 14.677], [-0.964, 4.538, 14.83], [-0.091, 1.119, 14.841], [-5.32, 6.29, 15.012], [-3.837, 3.163, 15.113], [-3.374, 10.284, 15.386], [1.291, 6.251, 15.557], [-2.962, 5.378, 17.046], [-1.784, 2.373, 17.163], [-4.023, 8.265, 17.22], [3.363, 5.362, 17.379], [-0.75, 7.429, 17.456], [-6.969, 7.597, 17.48], [-1.712, 10.403, 17.522], [0.362, 4.538, 17.608], [1.495, 6.439, 19.646], [-3.689, 3.456, 19.566], [-4.714, 6.42, 19.659], [-5.737, 9.371, 19.682], [-1.546, 5.669, 19.923], [-2.564, 8.62, 19.929], [-3.566, 11.568, 20.042], [-0.474, 2.662, 19.944], [-0.348, 7.583, 22.075], [-5.534, 4.566, 22.133], [-6.557, 7.525, 22.14], [0.708, 4.545, 22.008], [-3.358, 6.815, 22.424], [-4.408, 9.716, 22.473], [2.813, 6.765, 22.374], [-2.358, 3.815, 22.305]]}, "structure_relaxed_in_r2scan": {"lattice_angstrom": [[4.154, 5.92, 0.0], [-8.308, 5.92, 0.0], [2.937, -2.872, 40.885]], "species": ["Hf", "Hf", "Hf", "Hf", "Hf", "Hf", "Hf", "Hf", "As", "As", "Ga", "Hf", "Hf", "Hf", "Hf", "Hf", "Hf", "Hf", "As", "As", "Ga", "As", "Hf", "Hf", "Ga", "As", "As", "In", "In", "In", "Ga", "Ga", "Ga", "As", "As", "As", "As", "In", "As", "In", "As", "In", "Ga", "As", "Ga", "As", "Ga", "As", "As", "In", "As", "In", "As", "In", "Ga", "As", "Ga", "As", "Ga", "As", "As", "In", "As", "In", "As", "In", "Ga", "As", "Ga", "As", "Ga", "As", "As", "As", "As", "In", "In", "In", "Ga", "Ga", "Ga", "As", "As", "As", "In", "As", "In", "Hf", "Hf", "As", "As", "In", "As", "Ga", "As", "Hf", "Hf", "Hf", "Hf", "Hf", "Hf", "As", "Ga", "Hf", "Hf", "Hf", "Hf", "Hf", "Hf", "Hf", "Hf", "Hf", "Hf", "Hf", "Hf", "Hf", "Hf", "Hf", "Hf", "Hf", "Hf", "Hf", "Hf", "Hf", "Hf", "Hf", "Hf"], "cartesian_positions_angstrom": [[-4.006, 8.463, -16.579], [-2.17, 2.675, -16.372], [-3.071, 5.574, -16.414], [3.213, 5.558, -16.111], [-6.879, 7.808, -16.142], [-1.039, 7.792, -15.99], [0.199, 4.855, -15.937], [-6.106, 4.983, -16.04], [-4.176, 3.92, -14.377], [-0.435, 2.512, -14.293], [-3.402, 9.443, -14.144], [-4.417, 6.83, -13.863], [1.433, 6.864, -13.699], [2.003, 3.782, -13.615], [-7.544, 6.156, -13.437], [-1.779, 4.714, -13.487], [-1.391, 7.757, -12.827], [-5.243, 4.704, -11.818], [-3.14, 2.82, -11.712], [-6.09, 7.646, -11.733], [0.035, 5.379, -11.586], [2.9, 5.675, -11.64], [-0.503, 2.45, -11.526], [-3.932, 9.298, -11.577], [-2.968, 6.34, -11.23], [0.264, 4.309, -9.356], [-4.122, 4.977, -9.332], [-2.109, 8.74, -9.501], [-2.239, 3.169, -9.088], [-5.342, 9.441, -8.934], [-4.212, 11.634, -7.436], [-0.019, 5.86, -7.299], [-4.238, 6.117, -7.144], [-2.028, 7.315, -7.303], [2.048, 7.233, -7.283], [-6.3, 7.39, -7.373], [-4.154, 4.557, -5.193], [-2.077, 8.88, -5.193], [-4.154, 10.478, -5.193], [-6.231, 8.88, -5.193], [0.0, 4.557, -5.193], [-2.077, 2.96, -5.193], [-4.154, 5.92, -3.116], [-2.077, 7.283, -3.116], [-8.308, 5.92, -3.116], [-6.231, 7.283, -3.116], [0.0, 5.92, -3.116], [2.077, 7.283, -3.116], [-4.154, 4.557, -1.038], [-2.077, 8.88, -1.038], [-4.154, 10.478, -1.038], [-6.231, 8.88, -1.038], [0.0, 4.557, -1.038], [-2.077, 2.96, -1.038], [-4.154, 5.92, 1.038], [-2.077, 7.283, 1.038], [-8.308, 5.92, 1.038], [-6.231, 7.283, 1.038], [0.0, 5.92, 1.038], [2.077, 7.283, 1.038], [-4.154, 4.557, 3.116], [-2.077, 8.88, 3.116], [-4.154, 10.478, 3.116], [-6.231, 8.88, 3.116], [0.0, 4.557, 3.116], [-2.077, 2.96, 3.116], [-4.154, 5.92, 5.193], [-2.077, 7.283, 5.193], [-8.308, 5.92, 5.193], [-6.231, 7.283, 5.193], [0.0, 5.92, 5.193], [2.077, 7.283, 5.193], [-4.204, 10.398, 7.134], [-4.118, 4.51, 7.188], [-0.005, 4.585, 7.274], [-2.083, 8.892, 7.237], [-6.284, 8.802, 7.367], [-2.039, 2.892, 7.382], [-4.029, 5.918, 9.188], [-4.173, 11.649, 9.213], [0.05, 6.16, 9.193], [-6.222, 7.145, 9.54], [-2.154, 7.522, 9.436], [2.229, 7.299, 9.607], [-3.518, 9.509, 10.865], [-3.446, 4.275, 11.024], [-0.736, 5.055, 11.38], [-6.944, 6.85, 12.129], [-2.167, 2.166, 12.321], [3.08, 5.717, 12.798], [-4.514, 7.714, 12.878], [-1.512, 10.075, 12.828], [0.329, 3.171, 13.005], [-3.2, 5.311, 13.285], [-0.206, 6.975, 13.457], [-5.844, 9.452, 14.672], [-2.539, 7.859, 14.798], [-1.012, 4.666, 14.862], [-0.167, 1.21, 14.918], [-5.366, 6.214, 15.07], [-3.741, 3.179, 15.117], [-3.416, 10.366, 15.413], [1.284, 6.276, 15.556], [-3.03, 5.366, 17.107], [-1.852, 2.327, 17.297], [-4.08, 8.262, 17.276], [3.374, 5.36, 17.466], [-0.767, 7.411, 17.482], [-6.966, 7.578, 17.538], [-1.718, 10.298, 17.553], [0.393, 4.502, 17.605], [1.474, 6.439, 19.69], [-3.707, 3.434, 19.6], [-4.735, 6.37, 19.665], [-5.763, 9.352, 19.756], [-1.523, 5.622, 19.948], [-2.57, 8.581, 19.976], [-3.572, 11.545, 20.106], [-0.443, 2.635, 19.986], [-0.385, 7.543, 22.091], [-5.563, 4.535, 22.159], [-6.556, 7.51, 22.158], [0.686, 4.526, 22.058], [-3.328, 6.771, 22.41], [-4.396, 9.68, 22.522], [2.844, 6.747, 22.412], [-2.331, 3.771, 22.311]]}}, {"contact_face": "(10-11)", "contact_strains_percent": [3.9, 2.9], "area_angstrom2": 98.4, "formula": "As52Ga25Hf54In24", "electron_barrier_eV": -0.09, "hole_barrier_eV": 0.61, "interface_energy_J_per_m2": -0.62, "rough_electron_barriers_at_the_semiconductors_upper_and_lower_faces_from_the_field_in_its_middle_eV": [0.17, -0.34], "depth_of_the_deepest_atom_whose_bonding_differs_from_the_bulks_angstrom": 3.8, "k_mesh": [4, 4, 1], "largest_force_eV_per_angstrom": 0.075, "relaxation_settled": true, "thickest_mixed_layer_angstrom": 3.5, "contact_atoms": 54, "contact_atoms_over_3.6_angstrom_from_the_semiconductors": 18, "structure_from_the_learned_potential": {"lattice_angstrom": [[8.308, 5.92, 0.0], [-8.308, 5.92, 0.0], [-1.773, 1.98, 37.41]], "species": ["Hf", "Hf", "Hf", "Hf", "Hf", "Hf", "Hf", "Hf", "Hf", "Hf", "As", "As", "Ga", "As", "As", "Hf", "As", "Hf", "Hf", "Ga", "Ga", "Hf", "As", "As", "As", "As", "In", "In", "In", "In", "Ga", "Ga", "Ga", "Ga", "As", "As", "As", "As", "As", "In", "As", "In", "As", "In", "As", "In", "Ga", "As", "Ga", "As", "Ga", "As", "Ga", "As", "As", "In", "As", "In", "As", "In", "As", "In", "Ga", "As", "Ga", "As", "Ga", "As", "Ga", "As", "As", "In", "As", "In", "As", "In", "As", "In", "Ga", "As", "Ga", "As", "Ga", "As", "Ga", "As", "As", "As", "As", "As", "In", "In", "In", "In", "Ga", "Ga", "Ga", "In", "As", "Ga", "As", "In", "As", "As", "In", "Ga", "Hf", "As", "Hf", "In", "Hf", "As", "Hf", "Ga", "Hf", "Hf", "Hf", "Hf", "As", "As", "As", "Hf", "Hf", "As", "As", "Hf", "Hf", "Hf", "Hf", "Hf", "Hf", "Hf", "Hf", "Hf", "Hf", "Hf", "Hf", "Hf", "Hf", "Hf", "Hf", "Hf", "Hf", "Hf", "Hf", "Hf", "Hf", "Hf", "Hf", "Hf", "Hf", "Hf", "Hf", "Hf", "Hf"], "cartesian_positions_angstrom": [[1.982, 3.436, -14.455], [0.13, 9.149, -14.193], [-4.767, 3.071, -14.659], [-1.429, 3.417, -14.489], [-3.132, 9.395, -14.532], [5.432, 6.701, -13.943], [-4.596, 6.855, -13.682], [-1.616, 6.323, -13.979], [-7.964, 6.808, -13.438], [1.86, 6.433, -13.947], [-6.136, 4.718, -13.071], [-0.005, 7.298, -12.168], [-1.583, 10.69, -12.682], [3.645, 7.548, -12.252], [-6.156, 8.237, -11.828], [3.728, 4.646, -12.0], [-1.438, 2.279, -11.967], [0.28, 4.455, -12.017], [-3.411, 4.164, -12.188], [-2.529, 8.119, -12.046], [1.901, 6.433, -10.744], [-6.268, 5.781, -10.711], [-0.098, 4.634, -9.302], [-4.219, 4.589, -9.482], [0.014, 10.562, -9.421], [4.218, 4.698, -9.329], [-2.067, 2.888, -9.369], [1.974, 8.706, -9.386], [-2.098, 8.856, -9.552], [2.088, 3.186, -9.142], [-0.017, 5.965, -7.208], [-4.068, 5.91, -7.273], [-0.005, 11.763, -7.278], [4.124, 5.935, -7.22], [-2.055, 7.353, -7.36], [6.221, 7.248, -7.295], [2.069, 7.286, -7.194], [-6.209, 7.196, -7.358], [-4.154, 4.557, -5.193], [2.077, 8.88, -5.193], [0.0, 10.478, -5.193], [-2.077, 8.88, -5.193], [0.0, 4.557, -5.193], [-2.077, 2.96, -5.193], [4.154, 4.557, -5.193], [2.077, 2.96, -5.193], [-4.154, 5.92, -3.116], [2.077, 7.283, -3.116], [-8.308, 5.92, -3.116], [-2.077, 7.283, -3.116], [0.0, 5.92, -3.116], [6.231, 7.283, -3.116], [4.154, 5.92, -3.116], [-6.231, 7.283, -3.116], [-4.154, 4.557, -1.038], [2.077, 8.88, -1.038], [0.0, 10.478, -1.038], [-2.077, 8.88, -1.038], [0.0, 4.557, -1.038], [-2.077, 2.96, -1.038], [4.154, 4.557, -1.038], [2.077, 2.96, -1.038], [-4.154, 5.92, 1.038], [2.077, 7.283, 1.038], [-8.308, 5.92, 1.038], [-2.077, 7.283, 1.038], [0.0, 5.92, 1.038], [6.231, 7.283, 1.038], [4.154, 5.92, 1.038], [-6.231, 7.283, 1.038], [-4.154, 4.557, 3.116], [2.077, 8.88, 3.116], [0.0, 10.478, 3.116], [-2.077, 8.88, 3.116], [0.0, 4.557, 3.116], [-2.077, 2.96, 3.116], [4.154, 4.557, 3.116], [2.077, 2.96, 3.116], [-4.154, 5.92, 5.193], [2.077, 7.283, 5.193], [-8.308, 5.92, 5.193], [-2.077, 7.283, 5.193], [0.0, 5.92, 5.193], [6.231, 7.283, 5.193], [4.154, 5.92, 5.193], [-6.231, 7.283, 5.193], [-4.251, 4.479, 7.134], [0.035, 10.39, 7.234], [4.219, 4.528, 7.273], [-0.0, 4.668, 7.262], [2.042, 3.034, 7.215], [-2.062, 3.035, 7.289], [-2.054, 8.763, 7.391], [2.097, 8.599, 7.536], [7.962, 6.159, 8.906], [3.937, 6.154, 9.139], [-4.298, 5.876, 9.093], [1.233, 5.926, 9.34], [-6.344, 7.324, 9.392], [5.938, 7.658, 9.62], [-2.31, 7.353, 9.644], [-2.308, 4.444, 10.562], [1.419, 8.155, 11.001], [-1.13, 10.642, 11.055], [-5.499, 4.672, 11.248], [0.347, 3.974, 11.233], [0.016, 1.036, 11.528], [3.988, 4.868, 11.675], [-2.637, 8.751, 11.899], [2.674, 2.22, 11.901], [-0.473, 6.457, 12.023], [5.893, 7.999, 12.243], [3.2, 7.225, 12.68], [-3.304, 6.174, 12.744], [0.302, 9.584, 12.985], [5.854, 5.666, 13.644], [0.136, 3.238, 13.933], [-5.682, 5.694, 13.973], [1.716, 5.594, 14.117], [0.084, 0.484, 14.196], [-1.46, 5.457, 14.265], [-3.349, 3.501, 14.329], [3.51, 3.573, 14.37], [-1.862, 9.048, 14.646], [2.178, 9.03, 14.932], [0.101, 7.187, 15.637], [-3.329, 6.964, 15.745], [3.606, 6.886, 15.832], [-6.538, 7.414, 16.17], [6.737, 7.338, 16.159], [0.081, 10.52, 16.272], [1.674, 4.495, 16.63], [5.186, 4.554, 16.632], [-1.501, 4.432, 16.696], [-4.898, 4.697, 16.773], [0.109, 2.641, 18.574], [5.055, 8.498, 18.381], [-4.821, 8.51, 18.346], [-1.443, 8.544, 18.266], [1.716, 8.489, 18.115], [0.132, 5.9, 18.819], [-3.102, 5.925, 18.806], [3.441, 5.899, 18.862], [6.795, 5.877, 18.854], [-6.692, 5.839, 18.911], [1.814, 3.969, 20.764], [-1.565, 3.968, 20.802], [5.086, 3.955, 20.67], [-0.062, 9.911, 20.759], [-4.788, 3.985, 20.55], [1.794, 7.391, 21.076], [-1.568, 7.216, 21.1], [5.228, 7.206, 21.245], [0.095, 1.381, 21.429], [-4.946, 7.202, 21.127]]}, "structure_relaxed_in_r2scan": {"lattice_angstrom": [[8.308, 5.92, 0.0], [-8.308, 5.92, 0.0], [-1.855, 1.93, 37.408]], "species": ["Hf", "Hf", "Hf", "Hf", "Hf", "Hf", "Hf", "Hf", "Hf", "Hf", "As", "As", "Ga", "As", "As", "Hf", "As", "Hf", "Hf", "Ga", "Ga", "Hf", "As", "As", "As", "As", "In", "In", "In", "In", "Ga", "Ga", "Ga", "Ga", "As", "As", "As", "As", "As", "In", "As", "In", "As", "In", "As", "In", "Ga", "As", "Ga", "As", "Ga", "As", "Ga", "As", "As", "In", "As", "In", "As", "In", "As", "In", "Ga", "As", "Ga", "As", "Ga", "As", "Ga", "As", "As", "In", "As", "In", "As", "In", "As", "In", "Ga", "As", "Ga", "As", "Ga", "As", "Ga", "As", "As", "As", "As", "As", "In", "In", "In", "In", "Ga", "Ga", "Ga", "In", "As", "Ga", "As", "In", "As", "As", "In", "Ga", "Hf", "As", "Hf", "In", "Hf", "As", "Hf", "Ga", "Hf", "Hf", "Hf", "Hf", "As", "As", "As", "Hf", "Hf", "As", "As", "Hf", "Hf", "Hf", "Hf", "Hf", "Hf", "Hf", "Hf", "Hf", "Hf", "Hf", "Hf", "Hf", "Hf", "Hf", "Hf", "Hf", "Hf", "Hf", "Hf", "Hf", "Hf", "Hf", "Hf", "Hf", "Hf", "Hf", "Hf", "Hf", "Hf"], "cartesian_positions_angstrom": [[2.086, 3.446, -14.468], [0.246, 9.174, -14.142], [-4.616, 3.118, -14.667], [-1.432, 3.395, -14.499], [-3.046, 9.494, -14.551], [5.446, 6.681, -13.934], [-4.476, 6.937, -13.729], [-1.492, 6.307, -14.007], [-7.905, 6.765, -13.487], [1.956, 6.46, -13.949], [-5.989, 4.787, -13.112], [0.056, 7.296, -12.152], [-1.488, 10.69, -12.558], [3.704, 7.566, -12.23], [-6.092, 8.21, -11.834], [3.774, 4.576, -11.955], [-1.347, 2.243, -11.996], [0.352, 4.425, -12.024], [-3.382, 4.142, -12.126], [-2.421, 8.139, -12.097], [1.972, 6.438, -10.74], [-6.445, 5.781, -10.741], [-0.154, 4.629, -9.332], [-4.369, 4.676, -9.519], [-0.098, 10.516, -9.402], [4.183, 4.678, -9.279], [-2.174, 2.913, -9.437], [1.925, 8.705, -9.379], [-2.176, 8.797, -9.56], [2.029, 3.174, -9.156], [-0.028, 5.942, -7.237], [-4.11, 5.892, -7.293], [-0.034, 11.764, -7.293], [4.123, 5.957, -7.204], [-2.084, 7.319, -7.346], [6.206, 7.28, -7.311], [2.049, 7.282, -7.182], [-6.241, 7.205, -7.329], [-4.154, 4.557, -5.193], [2.077, 8.88, -5.193], [0.0, 10.478, -5.193], [-2.077, 8.88, -5.193], [0.0, 4.557, -5.193], [-2.077, 2.96, -5.193], [4.154, 4.557, -5.193], [2.077, 2.96, -5.193], [-4.154, 5.92, -3.116], [2.077, 7.283, -3.116], [-8.308, 5.92, -3.116], [-2.077, 7.283, -3.116], [0.0, 5.92, -3.116], [6.231, 7.283, -3.116], [4.154, 5.92, -3.116], [-6.231, 7.283, -3.116], [-4.154, 4.557, -1.038], [2.077, 8.88, -1.038], [0.0, 10.478, -1.038], [-2.077, 8.88, -1.038], [0.0, 4.557, -1.038], [-2.077, 2.96, -1.038], [4.154, 4.557, -1.038], [2.077, 2.96, -1.038], [-4.154, 5.92, 1.038], [2.077, 7.283, 1.038], [-8.308, 5.92, 1.038], [-2.077, 7.283, 1.038], [0.0, 5.92, 1.038], [6.231, 7.283, 1.038], [4.154, 5.92, 1.038], [-6.231, 7.283, 1.038], [-4.154, 4.557, 3.116], [2.077, 8.88, 3.116], [0.0, 10.478, 3.116], [-2.077, 8.88, 3.116], [0.0, 4.557, 3.116], [-2.077, 2.96, 3.116], [4.154, 4.557, 3.116], [2.077, 2.96, 3.116], [-4.154, 5.92, 5.193], [2.077, 7.283, 5.193], [-8.308, 5.92, 5.193], [-2.077, 7.283, 5.193], [0.0, 5.92, 5.193], [6.231, 7.283, 5.193], [4.154, 5.92, 5.193], [-6.231, 7.283, 5.193], [-4.28, 4.486, 7.13], [0.018, 10.391, 7.222], [4.219, 4.538, 7.27], [-0.016, 4.676, 7.259], [2.038, 3.066, 7.186], [-2.091, 3.046, 7.302], [-2.069, 8.767, 7.385], [2.072, 8.584, 7.585], [7.942, 6.137, 8.922], [3.953, 6.099, 9.24], [-4.37, 5.919, 9.096], [1.252, 5.899, 9.35], [-6.395, 7.382, 9.372], [5.925, 7.629, 9.637], [-2.315, 7.341, 9.624], [-2.306, 4.454, 10.436], [1.452, 8.144, 11.003], [-1.114, 10.648, 11.039], [-5.42, 4.637, 11.294], [0.354, 3.955, 11.211], [0.051, 1.05, 11.503], [4.017, 4.882, 11.71], [-2.624, 8.766, 11.871], [2.706, 2.157, 11.912], [-0.472, 6.45, 11.967], [5.985, 8.029, 12.303], [3.224, 7.233, 12.732], [-3.269, 6.172, 12.725], [0.339, 9.582, 12.952], [5.87, 5.657, 13.657], [0.068, 3.199, 13.87], [-5.656, 5.679, 13.995], [1.71, 5.568, 14.134], [0.102, 0.452, 14.188], [-1.432, 5.459, 14.259], [-3.348, 3.503, 14.353], [3.522, 3.561, 14.335], [-1.839, 9.042, 14.628], [2.163, 9.003, 14.988], [0.096, 7.174, 15.668], [-3.322, 6.938, 15.724], [3.626, 6.838, 15.846], [-6.558, 7.457, 16.156], [6.751, 7.353, 16.151], [0.05, 10.497, 16.266], [1.705, 4.511, 16.674], [5.187, 4.48, 16.65], [-1.484, 4.416, 16.689], [-4.853, 4.676, 16.812], [0.121, 2.616, 18.572], [5.135, 8.485, 18.41], [-4.839, 8.467, 18.335], [-1.44, 8.566, 18.328], [1.692, 8.476, 18.102], [0.112, 5.915, 18.777], [-3.057, 5.924, 18.8], [3.517, 5.899, 18.902], [6.802, 5.857, 18.883], [-6.698, 5.829, 18.894], [1.835, 3.982, 20.728], [-1.576, 3.953, 20.788], [5.131, 3.923, 20.7], [-0.025, 9.89, 20.749], [-4.8, 3.962, 20.492], [1.767, 7.377, 21.054], [-1.552, 7.161, 21.136], [5.279, 7.186, 21.29], [0.102, 1.427, 21.467], [-4.936, 7.203, 21.101]]}}, {"contact_face": "(10-11)", "contact_strains_percent": [5.5, -5.0], "area_angstrom2": 73.8, "formula": "As39Ga17Hf43In19", "electron_barrier_eV": -0.13, "hole_barrier_eV": 0.65, "interface_energy_J_per_m2": -0.81, "rough_electron_barriers_at_the_semiconductors_upper_and_lower_faces_from_the_field_in_its_middle_eV": [-0.24, -0.01], "k_mesh": [4, 4, 1], "largest_force_eV_per_angstrom": 0.085, "relaxation_settled": true, "thickest_mixed_layer_angstrom": 2.7, "contact_atoms": 43, "contact_atoms_over_3.6_angstrom_from_the_semiconductors": 16, "structure_from_the_learned_potential": {"lattice_angstrom": [[4.154, 5.92, 0.0], [-8.308, 5.92, 0.0], [2.684, 2.651, 37.968]], "species": ["Hf", "Hf", "Hf", "Hf", "Hf", "Hf", "Hf", "Hf", "As", "As", "As", "Ga", "Hf", "Hf", "Hf", "Hf", "Hf", "Hf", "As", "As", "In", "In", "As", "In", "Ga", "Ga", "Ga", "As", "As", "As", "As", "In", "As", "In", "As", "In", "Ga", "As", "Ga", "As", "Ga", "As", "As", "In", "As", "In", "As", "In", "Ga", "As", "Ga", "As", "Ga", "As", "As", "In", "As", "In", "As", "In", "Ga", "As", "Ga", "As", "Ga", "As", "As", "As", "As", "In", "In", "In", "Ga", "Ga", "As", "Ga", "As", "As", "As", "In", "In", "In", "Ga", "Hf", "Hf", "In", "As", "Hf", "Hf", "Hf", "As", "As", "As", "As", "Hf", "Hf", "Hf", "Hf", "Hf", "Hf", "Hf", "Hf", "Hf", "Hf", "Hf", "Hf", "Hf", "Hf", "Hf", "Hf", "Hf", "Hf", "Hf", "Hf", "Hf", "Hf", "Hf", "Hf"], "cartesian_positions_angstrom": [[-1.318, 4.891, -14.789], [0.825, 7.776, -14.568], [-3.435, 10.758, -14.158], [-0.033, 2.12, -14.313], [-5.05, 7.971, -14.724], [1.805, 4.752, -14.356], [-4.358, 4.655, -14.126], [-2.118, 8.247, -13.078], [-0.113, 6.192, -12.748], [-2.093, 3.253, -12.675], [-4.291, 6.72, -12.423], [-6.99, 7.112, -12.254], [-4.919, 9.36, -11.859], [0.366, 3.786, -11.613], [2.559, 6.395, -11.727], [-5.94, 4.845, -11.247], [-2.278, 5.46, -11.204], [0.122, 8.296, -11.002], [-4.031, 11.126, -9.779], [0.16, 5.763, -9.772], [-2.955, 8.247, -9.794], [-6.342, 8.322, -9.513], [-3.952, 4.504, -9.348], [-1.328, 2.548, -9.434], [-4.165, 11.77, -7.273], [-4.099, 5.852, -7.223], [-0.005, 6.031, -7.288], [-2.145, 7.366, -7.343], [-6.212, 7.156, -7.215], [2.15, 7.296, -7.204], [-4.154, 4.557, -5.193], [-2.077, 8.88, -5.193], [-4.154, 10.478, -5.193], [-6.231, 8.88, -5.193], [0.0, 4.557, -5.193], [-2.077, 2.96, -5.193], [-4.154, 5.92, -3.116], [-2.077, 7.283, -3.116], [-8.308, 5.92, -3.116], [-6.231, 7.283, -3.116], [0.0, 5.92, -3.116], [2.077, 7.283, -3.116], [-4.154, 4.557, -1.038], [-2.077, 8.88, -1.038], [-4.154, 10.478, -1.038], [-6.231, 8.88, -1.038], [0.0, 4.557, -1.038], [-2.077, 2.96, -1.038], [-4.154, 5.92, 1.038], [-2.077, 7.283, 1.038], [-8.308, 5.92, 1.038], [-6.231, 7.283, 1.038], [0.0, 5.92, 1.038], [2.077, 7.283, 1.038], [-4.154, 4.557, 3.116], [-2.077, 8.88, 3.116], [-4.154, 10.478, 3.116], [-6.231, 8.88, 3.116], [0.0, 4.557, 3.116], [-2.077, 2.96, 3.116], [-4.154, 5.92, 5.193], [-2.077, 7.283, 5.193], [-8.308, 5.92, 5.193], [-6.231, 7.283, 5.193], [0.0, 5.92, 5.193], [2.077, 7.283, 5.193], [-4.087, 10.429, 7.193], [-4.181, 4.587, 7.274], [-0.044, 4.532, 7.227], [-2.123, 2.948, 7.291], [-6.233, 8.936, 7.243], [-2.034, 8.788, 7.373], [-4.096, 11.92, 9.107], [-4.18, 5.997, 9.31], [2.031, 7.178, 9.406], [-0.112, 5.674, 9.396], [-6.241, 7.49, 9.499], [-2.038, 7.326, 9.621], [-3.89, 10.334, 11.029], [-4.378, 4.041, 11.133], [-1.497, 3.557, 11.221], [1.466, 3.972, 11.336], [-1.751, 0.86, 11.919], [-6.198, 6.324, 11.946], [-2.74, 8.264, 12.112], [-0.32, 6.55, 12.582], [-3.816, 6.052, 13.324], [-4.401, 10.97, 13.624], [0.0, 2.152, 13.671], [-3.435, 3.327, 13.837], [-5.661, 8.594, 13.795], [2.02, 6.881, 14.662], [-2.023, 9.597, 14.254], [-0.871, 4.582, 14.534], [-6.038, 6.252, 15.184], [-3.003, 5.838, 16.039], [3.569, 5.927, 16.653], [-0.01, 6.584, 16.254], [-3.845, 8.932, 16.163], [1.388, 3.565, 16.089], [-1.781, 3.008, 16.544], [-0.722, 9.519, 16.634], [2.819, 3.873, 18.714], [-0.142, 4.726, 18.546], [-2.667, 10.518, 18.804], [-3.247, 4.644, 18.895], [-5.019, 6.877, 18.027], [0.412, 1.848, 18.699], [-1.982, 7.509, 18.631], [1.329, 7.329, 18.871], [1.348, 3.564, 21.256], [-1.544, 3.179, 20.87], [-3.791, 8.789, 21.17], [-0.698, 9.09, 21.117], [-5.979, 6.597, 20.945], [3.352, 5.965, 20.971], [-3.24, 5.683, 21.821], [-0.36, 6.164, 21.082]]}, "structure_relaxed_in_r2scan": {"lattice_angstrom": [[4.154, 5.92, 0.0], [-8.308, 5.92, 0.0], [2.626, 2.768, 37.998]], "species": ["Hf", "Hf", "Hf", "Hf", "Hf", "Hf", "Hf", "Hf", "As", "As", "As", "Ga", "Hf", "Hf", "Hf", "Hf", "Hf", "Hf", "As", "As", "In", "In", "As", "In", "Ga", "Ga", "Ga", "As", "As", "As", "As", "In", "As", "In", "As", "In", "Ga", "As", "Ga", "As", "Ga", "As", "As", "In", "As", "In", "As", "In", "Ga", "As", "Ga", "As", "Ga", "As", "As", "In", "As", "In", "As", "In", "Ga", "As", "Ga", "As", "Ga", "As", "As", "As", "As", "In", "In", "In", "Ga", "Ga", "As", "Ga", "As", "As", "As", "In", "In", "In", "Ga", "Hf", "Hf", "In", "As", "Hf", "Hf", "Hf", "As", "As", "As", "As", "Hf", "Hf", "Hf", "Hf", "Hf", "Hf", "Hf", "Hf", "Hf", "Hf", "Hf", "Hf", "Hf", "Hf", "Hf", "Hf", "Hf", "Hf", "Hf", "Hf", "Hf", "Hf", "Hf", "Hf"], "cartesian_positions_angstrom": [[-1.322, 4.921, -14.721], [0.779, 7.727, -14.59], [-3.43, 10.746, -14.132], [-0.123, 2.057, -14.3], [-5.236, 7.954, -14.681], [1.806, 4.769, -14.347], [-4.352, 4.598, -14.052], [-2.133, 8.175, -13.119], [-0.122, 6.184, -12.702], [-2.164, 3.247, -12.676], [-4.362, 6.702, -12.429], [-7.052, 7.066, -12.199], [-4.925, 9.324, -11.836], [0.328, 3.727, -11.641], [2.506, 6.387, -11.69], [-5.943, 4.814, -11.244], [-2.36, 5.48, -11.213], [0.048, 8.301, -11.0], [-4.057, 11.094, -9.78], [0.1, 5.71, -9.8], [-2.973, 8.287, -9.759], [-6.272, 8.431, -9.451], [-3.908, 4.475, -9.298], [-1.319, 2.55, -9.414], [-4.177, 11.76, -7.294], [-4.101, 5.885, -7.226], [-0.015, 6.002, -7.331], [-2.146, 7.382, -7.348], [-6.235, 7.167, -7.208], [2.139, 7.284, -7.198], [-4.154, 4.557, -5.193], [-2.077, 8.88, -5.193], [-4.154, 10.478, -5.193], [-6.231, 8.88, -5.193], [0.0, 4.557, -5.193], [-2.077, 2.96, -5.193], [-4.154, 5.92, -3.116], [-2.077, 7.283, -3.116], [-8.308, 5.92, -3.116], [-6.231, 7.283, -3.116], [0.0, 5.92, -3.116], [2.077, 7.283, -3.116], [-4.154, 4.557, -1.038], [-2.077, 8.88, -1.038], [-4.154, 10.478, -1.038], [-6.231, 8.88, -1.038], [0.0, 4.557, -1.038], [-2.077, 2.96, -1.038], [-4.154, 5.92, 1.038], [-2.077, 7.283, 1.038], [-8.308, 5.92, 1.038], [-6.231, 7.283, 1.038], [0.0, 5.92, 1.038], [2.077, 7.283, 1.038], [-4.154, 4.557, 3.116], [-2.077, 8.88, 3.116], [-4.154, 10.478, 3.116], [-6.231, 8.88, 3.116], [0.0, 4.557, 3.116], [-2.077, 2.96, 3.116], [-4.154, 5.92, 5.193], [-2.077, 7.283, 5.193], [-8.308, 5.92, 5.193], [-6.231, 7.283, 5.193], [0.0, 5.92, 5.193], [2.077, 7.283, 5.193], [-4.084, 10.398, 7.162], [-4.138, 4.6, 7.269], [-0.032, 4.512, 7.212], [-2.102, 2.923, 7.319], [-6.234, 8.904, 7.268], [-1.993, 8.812, 7.349], [-4.104, 11.848, 9.108], [-4.126, 6.002, 9.334], [2.009, 7.08, 9.368], [-0.138, 5.664, 9.393], [-6.244, 7.42, 9.513], [-1.995, 7.357, 9.558], [-3.8, 10.255, 11.011], [-4.249, 3.971, 11.041], [-1.363, 4.092, 11.519], [1.619, 3.8, 11.339], [-1.569, 1.127, 11.766], [-6.157, 6.182, 11.954], [-2.504, 8.302, 12.098], [-0.13, 6.619, 12.73], [-3.818, 6.207, 13.339], [-4.535, 11.08, 13.558], [-0.008, 2.267, 13.703], [-3.529, 3.492, 13.867], [-5.734, 8.748, 14.004], [1.996, 7.057, 14.664], [-2.113, 9.737, 14.243], [-0.911, 4.626, 14.697], [-6.04, 6.364, 15.175], [-3.056, 5.955, 16.138], [3.62, 6.13, 16.607], [-0.05, 6.695, 16.271], [-3.929, 9.091, 16.18], [1.248, 3.53, 16.276], [-1.939, 3.087, 16.672], [-0.843, 9.618, 16.663], [2.726, 4.13, 18.723], [-0.322, 4.779, 18.632], [-2.732, 10.636, 18.851], [-3.448, 4.774, 18.96], [-5.099, 7.11, 18.107], [0.314, 1.91, 18.856], [-2.015, 7.607, 18.707], [1.334, 7.274, 18.88], [1.241, 3.615, 21.279], [-1.696, 3.231, 20.896], [-3.892, 8.885, 21.132], [-0.823, 9.218, 21.204], [-6.025, 6.656, 21.065], [3.338, 6.038, 21.07], [-3.253, 5.818, 21.824], [-0.343, 6.316, 21.147]]}}], "notes_on_the_results": {"notes": ["in cells 1 and 4 the two interfaces together are rich in the semiconductor's anions, as the search could choose among a face's endings and add atoms; a real contact with fewer to draw on could have another barrier", "at electron barriers under 0.17 eV the Fermi level is inside r²SCAN's own conduction band, whose electrons may hold the barrier up", "in all of its cells the two crystals have mixed, so the interface isn't abrupt: the barrier there is that of the mixed layer found, and not of the contact's own crystal and face, and the interface energy includes the heat of that reaction, as far as this thin cell and short search let it go", "the search could add or remove atoms at the chemical potentials given, as if from a reservoir, and the interface energy includes what that gained; had the two crystals been their only source, with pure elements left over or the alloy's proportions shifted, the same cells would give −0.73 J/m², or less if those elements reacted in turn", "the calculated gap is 0.2 to 0.4 eV narrower than the measured one"]}, "run_times": ["structure search with the learned potential PET-MAD, 7 runs (90 to 173 atoms): 339 to 713 s each on 16 vCPUs (AMD EPYC, Intel Xeon).", "r²SCAN relaxation in our DFT code, 4 runs (90 to 155 atoms): 203 to 422 s each on 16 vCPUs (AMD EPYC, Intel Xeon).", "r²SCAN single point in our DFT code (90 atoms): 843 s on 16 vCPUs (AMD EPYC).", "r²SCAN single point in our DFT code, 2 runs (127 to 155 atoms): 250 to 291 s each on 60 vCPUs (AMD EPYC, Intel Xeon).", "r²SCAN single point in our DFT code (118 atoms): 310 s on 16 vCPUs (AMD EPYC)."]}